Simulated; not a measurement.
{"formula": "BaPtPbH2", "space_group": "P6_3/mmc", "property": "relaxed structure and formation energy", "method": {"name": "r²SCAN", "program": "dft", "known_error": "On compounds other than oxides and halides in our tests, it missed measured formation enthalpies by 0.06 eV per atom and volumes by 1.6% on average. Its competing phases and elements may have used any of our builds. Put on one zero, their energies agreed within 0.13 meV per atom in nine of ten, but about one magnetic run in fifty ended in another state."}, "notes": ["A learned potential took the relaxation's first steps, and DFT finished it. No distortion of lower symmetry was looked for, except any that an order of spins or orbitals brings, so the crystal may be unstable against one.", "The values with spin–orbit coupling rest on a further run, with no atom moved and the spins started along c. All the others leave it out.", "The hull is built from a list of measured and predicted phases of these elements, in the same method. Most of those were relaxed by a learned potential and then loosely by DFT, which in a few left the potential's cell as it was.", "In our tests the cohesive energies of 22 transition metals missed by 0.4 eV per atom on average, and a compound carries its elements' errors in proportion.", "Without spin–orbit coupling, which lowers free atoms of Tl, Pb, Bi and Po, the cohesive energy is too high.", "The states at the Fermi level are averaged over about 0.1 eV.", "The formation energy leaves out zero-point energy, which matters with so much hydrogen.", "The formation energy is relative to bcc Ba, fcc Pt, fcc Pb and H₂ molecules.", "Our list of phases has no other structure of this formula, so none was compared.", "r²SCAN can give a metal moments that are too large, or that the real one lacks, and can choose the wrong order."], "caution": "Some of these results are doubtful; see the notes after them.", "structure": {"cell": {"a": 4.867, "c": 9.442}, "sites": [["Ba", "2a", 0, 0, 0], ["Pt", "2c", "1/3", "2/3", 0.25], ["Pb", "2d", "1/3", "2/3", 0.75], ["H", "4f", "1/3", "2/3", 0.0735]], "relaxed_in": "r²SCAN", "before_relaxation": {"source": "a calculated one, made by putting other elements into a structure from the Materials Project or the Crystallography Open Database and relaxing it with the learned potential PET-OMat", "space_group": "P6_3/mmc", "cell": {"a": 4.94, "c": 9.168}, "sites": [["Ba", "2a", 0, 0, 0], ["Pt", "2c", "1/3", "2/3", 0.25], ["Pb", "2d", "1/3", "2/3", 0.75], ["H", "4f", "1/3", "2/3", 0.0663]]}}, "values": {"formation_energy_eV_per_atom": -0.626, "energy_above_hull_meV_per_atom": 36, "cohesive_energy_eV_per_atom": 3.67, "band_gap_eV": 0.0, "states_at_fermi_level_per_eV_per_atom": 0.25, "unenhanced_sommerfeld_coefficient_mJ_per_K2_per_mol_of_atoms": 0.59, "density_g_per_cm3": 9.29, "volume_Å3_per_atom": 19.37, "magnetic_order": "ferromagnetic", "kind_of_order_is_decided_in_this_method": false, "net_moment_μB_per_formula_unit": 0.64, "formation_energy_with_spin_orbit_eV_per_atom": -0.632, "band_gap_with_spin_orbit_eV": 0.0, "states_at_fermi_level_with_spin_orbit_per_eV_per_atom": 0.3, "dimensions_of_bonding": 3, "is_polar": false, "nearest_neighbours_Å": {"Pt–H": 1.67, "Pt–Pb": 2.81, "Ba–H": 2.89}, "neighbours": {"Ba": "6 H at 2.89 Å, 6 Pb at 3.67 Å and 6 Pt at 3.67 Å", "Pt": "2 H at 1.67 Å (180° apart), 3 Pb at 2.81 Å and 6 Ba at 3.67 Å", "Pb": "3 Pt at 2.81 Å and 6 Ba at 3.67 Å", "H": "1 Pt at 1.67 Å and 3 Ba at 2.89 Å"}, "lowest_mixture_of_other_formulas": [{"formula": "BaPtH4", "space_group": "C2/c", "share_of_atoms": 0.6, "formation_energy_eV_per_atom": -0.656, "structure_is_from": "Alexandria"}, {"formula": "BaPtPb2", "space_group": "Cmcm", "share_of_atoms": 0.4, "formation_energy_eV_per_atom": -0.67, "structure_is_from": "OQMD"}], "energy_above_that_mixture_meV_per_atom": 36}, "notes_on_the_results": {"notes": ["A rougher run with slight opposed spins ended close enough in energy to parallel spins that those may not be the lowest, so the kind of order isn't decided.", "Through its 6 H, Ba shares edges with 6 Ba. That count leaves out Pt and Pb.", "Its electrons could fill whole bands, but these overlap the next by at least 1.66 eV."]}, "run_times": {"relaxation_and_ground_state": ["The learned potential PET-MAD, first guess at the structure, which DFT may not use (10 atoms): 13 s on 4 vCPUs (AMD EPYC).", "r²SCAN single point, 7 runs (10 atoms): from 10 s (75 k-points, spin-polarised) to 21 s (196 k-points, spin-polarised, light settings) on 4 vCPUs (Intel Xeon), summing to 1.9 min.", "r²SCAN single point, 4 runs (spin-polarised): from 11 s (20 atoms, 98 k-points, light settings) to 27 s (20 atoms, 128 k-points, light settings) on 16 vCPUs (Intel Xeon), summing to 71 s.", "r²SCAN relaxation, 2 runs (10 atoms): 8 s (600 k-points, 5 steps) and 9 s (256 k-points, spin-polarised, 6 steps) on 16 vCPUs (AMD EPYC).", "r²SCAN relaxation (10 atoms, 256 k-points, 4 steps): 27 s on 4 vCPUs (Intel Xeon).", "r²SCAN single point with band energies (10 atoms, 600 k-points, bands at 114 k-points, spin-polarised): 21 s on 16 vCPUs (Intel Xeon).", "r²SCAN single point with density of states (10 atoms, 108 k-points, 864-point k-mesh for the density of states, spin-polarised): 14 s on 16 vCPUs (Intel Xeon).", "r²SCAN+SOC single point with density of states (10 atoms, 108 k-points, 864-point k-mesh for the density of states): 41 s on 16 vCPUs (Intel Xeon).", "Together these used 54 vCPU-minutes."]}}